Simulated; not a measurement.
{"series": "The residual resistivity of aluminides with vacancies on sites of Al, about 12 for each 100 of all the crystal's sites", "what_changes": "the host", "about": "These values are gathered from the members' own records, and the series may have further members that aren't given here. A pair of members is compared in the methods that have both. The methods disagree on it if two put it in opposite orders, each by more than any stated margin, and it's otherwise too close to tell if one is within that margin. Signs are counted likewise. A percentage is null where the mean size is within the margin. Agreement between methods doesn't show that they're right.", "quantities": [{"quantity": "the residual resistivity, in µΩ·cm", "methods_and_checks": ["The Kubo–Greenwood formula on plane-wave DFT in VASP, with our own extrapolation from an added scattering rate η to none, in three random supercells of about 200 sites, with their atoms at rest after relaxations by a learned potential and then PBEsol. The cells' scatter leaves a value unsure by several per cent or more, in all the methods alike, so close members' order is unsure. We didn't calculate whether a crystal would hold so much disorder. We compared about 680 of our results with about 3 defects for each 100 sites, in PBEsol, with the dilute limit by another method and program, which they needn't match exactly. In hosts with ample carriers, about 530 defects with no spin gave a median of 0.99 times that limit, with four fifths between 0.78 and 1.22 times, and all between 0.3 and 2.5. Another 70 weak scatterers, whose limit is under 5 µΩ·cm, gave 0.8 to 2.3 times, and 34 that were run with spin 0.2 to 1.9. In semimetals and other hosts with few carriers, 46 gave 0.1 to 3.3 times. That leaves out the cases that we call unresolved and ten whose guests lay in another place, and no larger amount was compared. The functionals share these errors, so their spread is no bound on them. This method narrowly passed its lab check on crystals. r²SCAN (or PBEsol, for three with moments) was off by a factor of 1.32 on average, where our limit for passing is 1.35, against the measured residual resistivities of 21 crystals with 2 to 26% of vacancies or solutes. It gave 0.6 to 1.3 times the measured value, but 3.5 times for one nitride whose perfect crystal is unstable. It put in the right order all ten pairs that differ only in amount, and whose measured values differ by over 20%. None had interstitials or exchanged atoms, and none was of NiAl, TiN, Ru, Mo, Rh or Ir."], "members": [{"member": "Al3Nb (D022), with 12.0 for each 100 of all its sites, which is 16% of its Al sites", "note": "The perfect crystal should give zero, but gives 37 µΩ·cm in r²SCAN, 58 µΩ·cm in PBEsol and 57 µΩ·cm in LDA, as the fit can take low transitions between a crystal's own bands for scattering. But these cells' spectrum in PBEsol is flat on average up to 0.3 eV, and each method's value is within 10% of what its lowest 0.05 eV gives with no fit, so the fit probably doesn't err so here. The perfect crystal has few or slow carriers, which so few k-points sample poorly, so with few or weak defects the value may be off severalfold. In the relaxation up to 18% of a cell's atoms on sites moved by over 0.6 Å, so the lattice has partly rebuilt itself, and the name says only how it began. A cell changed its shape by 4%, which a film's surroundings might not allow. A relaxation stopped early, with forces of up to 0.09 eV/Å and pressures of up to 0.1 GPa.", "r²SCAN": 251.0, "PBEsol": 241.0, "LDA": 241.0}, {"member": "Al3Sc (L12), with 12.0 for each 100 of all its sites, which is 16% of its Al sites", "r²SCAN": 116.0, "PBEsol": 115.0, "LDA": 115.0}, {"member": "Al3Ti (D022), with 12.0 for each 100 of all its sites, which is 16% of its Al sites", "note": "In the relaxation up to 22% of a cell's atoms on sites moved by over 0.6 Å, so the lattice has partly rebuilt itself, and the name says only how it began. A cell changed its shape by 8%, which a film's surroundings might not allow. A relaxation stopped early, with forces of up to 0.35 eV/Å and pressures of up to 0.2 GPa.", "r²SCAN": 149.0, "PBEsol": 147.0, "LDA": 148.0}, {"member": "Al3Zr (D023), with 12.0 for each 100 of all its sites, which is 16% of its Al sites", "note": "A cell changed its shape by 3%, which a film's surroundings might not allow. A relaxation stopped early, with forces of up to 0.11 eV/Å and pressures of up to 0.2 GPa.", "r²SCAN": 180.0, "PBEsol": 172.0, "LDA": 172.0}, {"member": "CoAl (CsCl type), with 11.8 for each 100 of all its sites, which is 24% of its Al sites", "note": "In LDA the cells differ so much that the value is over 15% unsure. Its moments are collinear, in the lowest order of one or two starts, and its electrons' spins never flip. Unaligned moments or spin–orbit coupling could raise the value. r²SCAN tends to overestimate metals' moments. A relaxation stopped early, with forces of up to 0.58 eV/Å and pressures of up to 0.4 GPa.", "PBEsol": 87.8, "r²SCAN": 112.0, "LDA": 88.3}, {"member": "CuAl (space group C2/m), with 12.0 for each 100 of all its sites, which is 24% of its Al sites", "note": "In the relaxation up to 72% of a cell's atoms on sites moved by over 0.6 Å, so the lattice has partly rebuilt itself, and the name says only how it began. A cell changed its shape by 10%, which a film's surroundings might not allow. A relaxation stopped early, with forces of up to 0.24 eV/Å and pressures of up to 0.5 GPa.", "r²SCAN": 51.3, "PBEsol": 47.8, "LDA": 46.5}, {"member": "CuAl2 (θ phase), with 11.9 for each 100 of all its sites, which is 18% of its Al sites", "note": "In the relaxation up to 60% of a cell's atoms on sites moved by over 0.6 Å, so the lattice has partly rebuilt itself, and the name says only how it began. A cell changed its shape by 18%, which a film's surroundings might not allow.", "r²SCAN": 43.0, "PBEsol": 38.6, "LDA": 37.8}, {"member": "IrAl (CsCl type), with 11.8 for each 100 of all its sites, which is 24% of its Al sites", "note": "Spin–orbit coupling, which these values lack, raised the resistivity of a lone defect of their sort by 20% in our other runs.", "r²SCAN": 42.5, "PBEsol": 41.1, "LDA": 40.5}, {"member": "Mo3Al (A15), with 12.0 for each 100 of all its sites, which is 48% of its Al sites", "r²SCAN": 92.8, "PBEsol": 89.3, "LDA": 88.1}, {"member": "Ni2Al3 (D513), with 12.0 for each 100 of all its sites, which is 20% of its Al sites", "note": "In the relaxation up to 84% of a cell's atoms on sites moved by over 0.6 Å, so the lattice has partly rebuilt itself, and the name says only how it began. A cell changed its shape by 11%, which a film's surroundings might not allow.", "r²SCAN": 70.2, "PBEsol": 65.0, "LDA": 63.5}, {"member": "Ni3Al (L12), with 12.0 for each 100 of all its sites, which is 48% of its Al sites", "note": "In LDA the cells differ so much that the value is over 15% unsure. Its moments began parallel, and its electrons' spins never flip. Unaligned moments or spin–orbit coupling could raise the value. r²SCAN tends to overestimate metals' moments. Any ferromagnetism of this crystal is weak, depends on the functional, and may not be the real crystal's. In the relaxation up to 79% of a cell's atoms on sites moved by over 0.6 Å, so the lattice has partly rebuilt itself, and the name says only how it began. A cell changed its shape by 18%, which a film's surroundings might not allow.", "PBEsol": 47.2, "r²SCAN": 46.0, "LDA": 49.5}, {"member": "NiAl (CsCl type), with 11.8 for each 100 of all its sites, which is 24% of its Al sites", "note": "These vacancies began as plain ones. In our other runs a lone one on some or all of those sites is only metastable, as it's lower once an atom of the other element has moved into it. We didn't calculate that form's resistivity. In the relaxation up to 14 of a cell's atoms on sites moved by over 0.6 Å, so many of its defects may have changed their form, and the name says only how they began. A relaxation stopped early, with forces of up to 0.40 eV/Å and pressures of up to 0.3 GPa.", "r²SCAN": 54.2, "PBEsol": 50.7, "LDA": 49.5}, {"member": "RhAl (CsCl type), with 11.8 for each 100 of all its sites, which is 24% of its Al sites", "r²SCAN": 35.6, "PBEsol": 34.4, "LDA": 34.0}, {"member": "Ru2Al3 (Os2Al3 type), with 12.0 for each 100 of all its sites, which is 20% of its Al sites", "note": "In the relaxation up to 48% of a cell's atoms on sites moved by over 0.6 Å, so the lattice has partly rebuilt itself, and the name says only how it began. A cell changed its shape by 10%, which a film's surroundings might not allow. A relaxation stopped early, with forces of up to 0.23 eV/Å and pressures of up to 0.1 GPa.", "r²SCAN": 202.0, "PBEsol": 186.0, "LDA": 184.0}, {"member": "RuAl (CsCl type), with 11.8 for each 100 of all its sites, which is 24% of its Al sites", "note": "Its moments began parallel, and its electrons' spins never flip. Unaligned moments or spin–orbit coupling could raise the value. r²SCAN tends to overestimate metals' moments. These vacancies began as plain ones. In our other runs a lone one on some or all of those sites is only metastable, as it's lower once an atom of the other element has moved into it. We didn't calculate that form's resistivity.", "PBEsol": 75.5, "r²SCAN": 83.6, "LDA": 74.7}, {"member": "TiAl (L10), with 11.8 for each 100 of all its sites, which is 24% of its Al sites", "note": "These cells have no spin, though r²SCAN gives their host or guest moments in some of our other runs. So r²SCAN's value may not be for its own lowest state. In the relaxation up to 47% of a cell's atoms on sites moved by over 0.6 Å, so the lattice has partly rebuilt itself, and the name says only how it began. A cell changed its shape by 23%, which a film's surroundings might not allow.", "r²SCAN": 199.0, "PBEsol": 188.0, "LDA": 186.0}], "agreement": {"margin": 2.0, "all methods": {"on_each_member's_sign": {"agree": 16, "disagree": 0}, "on_each_pair's_order": {"agree": 115, "disagree": 1, "too_close_to_tell": 4}}, "PBEsol against r²SCAN": {"on_each_member's_sign": {"agree": 16, "disagree": 0}, "on_each_pair's_order": {"agree": 116, "disagree": 0, "too_close_to_tell": 4}, "mean_difference": -6.36, "mean_absolute_difference_as_percent_of_the_mean_size": 6.0, "mean_absolute_difference_in_changes_between_members_as_percent_of_their_mean_size": 8.9}, "LDA against r²SCAN": {"on_each_member's_sign": {"agree": 16, "disagree": 0}, "on_each_pair's_order": {"agree": 115, "disagree": 1, "too_close_to_tell": 4}, "mean_difference": -6.86, "mean_absolute_difference_as_percent_of_the_mean_size": 6.8, "mean_absolute_difference_in_changes_between_members_as_percent_of_their_mean_size": 9.7}}}]}